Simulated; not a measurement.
{"material": "amorphous SiO₂/largely crystalline HfO₂ with an oxide layer of 75% Ba and 25% B", "family": "dipole layers between amorphous silica and largely crystalline hafnia", "design": {"dopant": "B", "codopant": "Ba", "share": 75}, "added_cations_1e14_per_cm2": {"B": 1.81, "Ba": 5.44}, "method": "Learned potentials made this structure. NEP89 quenched the two films, and PET-MAD relaxed them, and then, with every mass set to 25 u, melted the middle of the stack at 5000 K, held it at 3200 K for 4.5 ps, cooled it to 1400 K in 9 ps and then to 100 K, and relaxed it. r²SCAN at 500 eV (PAW, Γ point, dipole correction) then relaxed it for up to 12 steps, towards 0.12 eV/Å. Atoms tagged 0 stayed where the potentials put them, and those tagged 2 moved as one body. The undoped stacks' and crystalline oxides' values were calculated beforehand in the DFT code, with the same PAW files. A threshold shift is the vacuum step of a blank, which is the same stack with a layer of HfO₂, less this stack's.", "check_against_measurements": "This method missed its check: for six elements, differences between mean shifts were 0.32 V off, where 0.25 was allowed and predicting no change gives 0.44. That supports a large change's direction, and not its size. The other quantities are unchecked. No measured shift was compared for B. No measured shift was compared for Ba.", "limits": "There is no silicon channel, gate metal or fixed charge, and the layer was put at the interface by hand. The potentials have no explicit long-range electrostatics. PET-MAD's energies favour large dipoles more than r²SCAN's do, so it probably exaggerates differences between layers. The slab's free faces can set its gap. The melt's height is fixed by an assumed volume for each oxide, which the added thickness mostly repeats.", "note": "This is one small glass. Its step scatters from glass to glass by 0.6 to 1.2 V, depending on the layer, so only the mean of many is a prediction. A state's shares are as the DFT code divides it among the atoms, and another division would give other shares.", "zero_of_the_shifts": "The blank only adds HfO₂ to HfO₂, which should shift nothing, yet its vacuum step lies 0.26 ± 0.05 V from that of the stack with no layer, for an unknown cause. So the zero of these shifts is unsure by about that much, and those from the blank were mostly more negative than the measured ones.", "threshold_shift_of_all_cells_V": {"mean": -1.201, "standard_error": 0.093, "cells": 127, "mean_from_the_stack_with_no_layer": -0.94}, "r2SCAN": {"vacuum_step_hafnia_less_silica_eV": -0.233, "slab_gap_eV": 3.912, "highest_filled_state_shares": {"O": 0.94, "Si": 0.03, "Hf": 0.0, "Ba": 0.02, "B": 0.0}, "lowest_empty_state_shares": {"O": 0.47, "Si": 0.03, "Hf": 0.28, "Ba": 0.22, "B": 0.0}, "threshold_shift_V": -1.149, "largest_force_left_eV_per_angstrom": 0.112, "dopants": {"B": {"effective_coordination_number": 3.39, "oxygen_bond_angstrom": 1.418, "share_of_its_oxygens_on_Si": 0.0, "share_of_its_oxygens_on_Hf": 1.0}, "Ba": {"effective_coordination_number": 6.25, "oxygen_bond_angstrom": 2.788, "share_of_its_oxygens_on_Si": 0.61, "share_of_its_oxygens_on_Hf": 0.53}}, "Si_O_Si_bridges": 42, "oxygens_on_one_Si": 12, "O_O_bonds": 0}, "structure_from_the_learned_potentials": {"cell_angstrom": [10.5, 10.5, 30.0], "elements": "O O O O O O O O Si O Si O O O Si O Si O O Si O Si O O Si Si Si O O O Si O O O Si O Si O O O Si O O O O O O O O Si Si Si Si O Si O O O O Si O O Si O Si O Si O O O Si Si Hf O O Hf Hf O O O O Hf O O O O O Hf O Hf O O O O Hf O O Hf O Hf O Hf O O O O O O Hf O O O O Hf Hf Hf O Hf O O Hf O O O Hf O Hf O O O Hf Hf O O Hf O Hf O O O Hf O Hf O Ba B Ba O O Ba Ba O B O O O Ba O O O Ba", "tags": "00101010110110110010100000011110010101010110100010100010111100111010101121212222121221211112112121121212221122221211212211212212212211211112121111111111111111111", "positions_angstrom": [[5.346, 7.885, 5.803], [6.791, 5.822, 6.204], [7.4, 0.722, 10.83], [0.037, 2.566, 7.019], [7.36, 6.504, 10.507], [3.437, 4.273, 8.438], [9.728, 7.26, 11.271], [1.665, 0.792, 6.051], [6.115, 8.219, 12.886], [0.354, 10.016, 16.696], [1.586, 2.216, 6.813], [7.811, 4.14, 10.521], [2.498, 8.719, 12.348], [2.336, 8.826, 7.549], [7.445, 10.18, 9.678], [1.654, 3.345, 10.25], [7.77, 0.373, 6.652], [4.191, 5.452, 6.18], [7.512, 5.423, 12.985], [1.474, 7.513, 8.026], [5.473, 4.588, 11.442], [8.383, 5.905, 6.473], [7.542, 0.557, 8.247], [5.347, 9.317, 8.0], [9.937, 8.491, 6.263], [5.214, 8.133, 9.114], [2.143, 9.734, 6.188], [0.522, 3.316, 12.701], [6.236, 7.818, 14.419], [3.979, 8.284, 10.164], [1.525, 9.688, 13.349], [5.153, 6.782, 8.199], [8.458, 3.424, 8.338], [6.412, 1.291, 17.056], [2.932, 2.97, 9.253], [3.116, 4.042, 12.303], [5.375, 6.476, 6.602], [6.466, 8.778, 9.958], [8.534, 5.994, 8.098], [4.899, 7.184, 12.336], [9.028, 3.075, 6.84], [5.445, 8.546, 16.644], [10.05, 5.125, 9.769], [8.937, 9.77, 6.353], [1.19, 5.639, 11.699], [9.098, 7.178, 5.726], [3.725, 9.862, 5.747], [1.899, 6.135, 7.246], [0.391, 10.497, 12.595], [8.52, 4.809, 9.209], [8.24, 7.888, 10.855], [2.922, 4.879, 7.007], [5.168, 9.394, 6.371], [10.449, 7.977, 7.718], [1.115, 8.69, 16.087], [0.84, 8.941, 5.484], [8.751, 9.131, 9.885], [2.471, 0.184, 14.184], [0.834, 8.608, 14.457], [1.58, 4.038, 11.765], [6.382, 10.398, 5.938], [2.355, 1.893, 8.199], [3.97, 8.482, 11.788], [4.1, 2.562, 10.325], [6.827, 8.168, 15.928], [8.192, 1.866, 6.144], [4.528, 3.28, 11.775], [2.261, 3.598, 6.215], [1.399, 7.148, 9.6], [8.988, 4.465, 5.989], [0.328, 6.334, 10.512], [7.005, 5.161, 11.521], [3.944, 2.452, 24.091], [7.679, 6.863, 16.382], [2.655, 4.205, 24.461], [1.393, 5.362, 16.941], [1.278, 4.204, 22.991], [0.156, 9.454, 22.694], [7.936, 5.947, 22.5], [7.931, 9.449, 22.5], [3.706, 7.581, 20.354], [3.941, 9.452, 24.092], [2.514, 3.655, 16.91], [5.409, 5.953, 22.693], [5.095, 7.702, 24.512], [3.784, 4.686, 20.272], [2.682, 9.452, 22.508], [5.281, 6.247, 20.243], [4.48, 9.729, 18.92], [3.943, 8.049, 17.924], [0.303, 7.48, 16.919], [7.9, 7.701, 24.452], [7.192, 9.942, 18.613], [9.955, 4.89, 16.506], [1.278, 7.705, 22.993], [9.609, 1.479, 17.911], [2.65, 0.702, 24.462], [3.125, 9.752, 20.484], [1.12, 7.619, 20.845], [3.946, 5.952, 24.089], [6.767, 0.359, 20.821], [6.53, 4.204, 22.986], [4.178, 1.005, 20.684], [10.341, 7.705, 24.516], [5.097, 4.203, 24.513], [2.652, 7.705, 24.464], [6.772, 2.611, 19.455], [1.37, 4.113, 20.929], [9.189, 9.452, 24.084], [2.686, 5.956, 22.507], [0.159, 2.455, 22.695], [5.405, 9.455, 22.696], [1.609, 0.731, 20.684], [9.191, 2.454, 24.084], [0.882, 0.593, 18.43], [8.083, 0.351, 17.177], [5.092, 0.704, 24.515], [2.981, 2.693, 20.376], [7.899, 0.705, 24.449], [10.339, 0.703, 24.513], [8.812, 5.962, 17.796], [2.698, 8.511, 16.367], [7.902, 4.206, 24.461], [9.851, 9.773, 19.639], [6.522, 0.704, 22.983], [7.933, 2.461, 22.5], [7.924, 9.22, 20.33], [0.162, 5.955, 22.7], [10.344, 4.202, 24.515], [1.916, 9.296, 18.863], [1.276, 0.704, 22.991], [9.191, 5.951, 24.086], [3.948, 2.36, 18.535], [2.482, 6.502, 18.316], [6.525, 7.704, 22.983], [7.806, 9.462, 15.762], [2.12, 5.9, 20.267], [1.58, 2.563, 18.883], [0.171, 5.785, 18.986], [2.684, 2.45, 22.509], [0.24, 8.0, 19.069], [5.406, 2.455, 22.695], [5.648, 0.962, 19.128], [6.455, 4.569, 20.726], [9.719, 1.59, 11.054], [6.918, 3.923, 19.607], [4.777, 0.663, 14.931], [1.927, 5.741, 15.144], [5.106, 9.501, 12.512], [9.581, 3.016, 20.182], [9.806, 6.2, 14.02], [7.766, 4.614, 18.752], [2.693, 2.488, 17.74], [6.586, 7.734, 20.853], [2.328, 1.251, 17.1], [5.256, 6.54, 18.362], [0.935, 2.035, 14.989], [8.736, 7.583, 19.059], [7.605, 8.356, 12.299], [4.992, 2.49, 13.059], [4.288, 5.383, 14.384]]}, "structure_after_r2SCAN": {"cell_angstrom": [10.5, 10.5, 30.0], "elements": "O O O O O O O O Si O Si O O O Si O Si O O Si O Si O O Si Si Si O O O Si O O O Si O Si O O O Si O O O O O O O O Si Si Si Si O Si O O O O Si O O Si O Si O Si O O O Si Si Hf O O Hf Hf O O O O Hf O O O O O Hf O Hf O O O O Hf O O Hf O Hf O Hf O O O O O O Hf O O O O Hf Hf Hf O Hf O O Hf O O O Hf O Hf O O O Hf Hf O O Hf O Hf O O O Hf O Hf O Ba B Ba O O Ba Ba O B O O O Ba O O O Ba", "tags": "00101010110110110010100000011110010101010110100010100010111100111010101121212222121221211112112121121212221122221211212211212212212211211112121111111111111111111", "positions_angstrom": [[5.346, 7.885, 5.803], [6.791, 5.822, 6.204], [7.432, 0.658, 10.833], [0.037, 2.566, 7.019], [7.441, 6.434, 10.426], [3.437, 4.273, 8.438], [9.776, 7.248, 11.204], [1.665, 0.792, 6.051], [6.204, 8.227, 12.834], [0.703, 10.262, 16.512], [1.586, 2.216, 6.813], [7.86, 4.09, 10.539], [2.576, 8.806, 12.267], [2.336, 8.826, 7.549], [7.477, 10.146, 9.659], [1.668, 3.357, 10.241], [7.77, 0.373, 6.652], [4.191, 5.452, 6.18], [7.468, 5.427, 12.961], [1.474, 7.513, 8.026], [5.477, 4.6, 11.34], [8.383, 5.905, 6.473], [7.542, 0.557, 8.247], [5.347, 9.317, 8.0], [9.937, 8.491, 6.263], [5.214, 8.133, 9.114], [2.143, 9.734, 6.188], [0.52, 3.374, 12.661], [6.44, 7.88, 14.361], [4.002, 8.259, 10.163], [1.58, 9.849, 13.133], [5.153, 6.782, 8.199], [8.458, 3.424, 8.338], [6.726, 1.607, 16.735], [2.932, 2.97, 9.253], [3.154, 3.994, 12.291], [5.375, 6.476, 6.602], [6.494, 8.739, 9.929], [8.534, 5.994, 8.098], [4.978, 7.188, 12.33], [9.028, 3.075, 6.84], [5.841, 8.923, 16.488], [10.076, 5.106, 9.736], [8.937, 9.77, 6.353], [1.258, 5.651, 11.655], [9.098, 7.178, 5.726], [3.725, 9.862, 5.747], [1.899, 6.135, 7.246], [0.402, 10.474, 12.287], [8.52, 4.809, 9.209], [8.292, 7.848, 10.764], [2.922, 4.879, 7.007], [5.168, 9.394, 6.371], [10.449, 7.977, 7.718], [1.458, 8.948, 15.88], [0.84, 8.941, 5.484], [8.769, 9.08, 9.772], [2.464, 0.446, 13.904], [0.991, 8.794, 14.313], [1.625, 4.052, 11.75], [6.382, 10.398, 5.938], [2.355, 1.893, 8.199], [4.043, 8.484, 11.781], [4.113, 2.533, 10.294], [7.171, 8.444, 15.735], [8.192, 1.866, 6.144], [4.564, 3.272, 11.723], [2.261, 3.598, 6.215], [1.437, 7.145, 9.586], [8.988, 4.465, 5.989], [0.373, 6.305, 10.473], [7.018, 5.133, 11.485], [4.352, 2.828, 23.793], [8.124, 7.21, 16.196], [3.063, 4.581, 24.163], [1.798, 5.612, 16.672], [1.687, 4.579, 22.694], [0.564, 9.83, 22.397], [8.344, 6.323, 22.203], [8.339, 9.824, 22.202], [4.103, 7.935, 20.008], [4.349, 9.828, 23.794], [2.941, 3.896, 16.5], [5.818, 6.328, 22.396], [5.503, 8.078, 24.214], [4.172, 5.03, 19.991], [3.09, 9.828, 22.211], [5.689, 6.595, 19.98], [4.879, 10.075, 18.645], [4.31, 8.352, 17.703], [0.707, 7.741, 16.753], [8.308, 8.076, 24.155], [7.63, 10.326, 18.311], [10.339, 5.169, 16.298], [1.686, 8.081, 22.695], [9.988, 1.804, 17.516], [3.058, 1.078, 24.165], [3.533, 10.127, 20.198], [1.546, 7.995, 20.568], [4.354, 6.328, 23.791], [7.167, 0.738, 20.519], [6.938, 4.579, 22.688], [4.573, 1.377, 20.391], [10.749, 8.08, 24.218], [5.505, 4.578, 24.216], [3.06, 8.081, 24.167], [7.147, 2.976, 19.119], [1.759, 4.454, 20.625], [9.597, 9.828, 23.786], [3.094, 6.332, 22.21], [0.567, 2.83, 22.397], [5.813, 9.83, 22.398], [2.007, 1.118, 20.359], [9.599, 2.829, 23.787], [1.24, 0.932, 18.181], [8.406, 0.694, 16.801], [5.5, 1.079, 24.218], [3.367, 3.056, 20.064], [8.307, 1.08, 24.151], [10.747, 1.079, 24.215], [9.269, 6.31, 17.608], [3.068, 8.856, 16.092], [8.31, 4.581, 24.164], [10.258, 10.178, 19.401], [6.93, 1.08, 22.686], [8.341, 2.837, 22.203], [8.313, 9.596, 20.049], [0.57, 6.331, 22.402], [10.752, 4.577, 24.217], [2.318, 9.635, 18.594], [1.684, 1.079, 22.693], [9.599, 6.327, 23.789], [4.332, 2.698, 18.22], [2.93, 6.737, 18.008], [6.933, 8.079, 22.685], [8.103, 9.748, 15.432], [2.505, 6.242, 19.974], [1.966, 2.937, 18.524], [0.581, 6.154, 18.779], [3.092, 2.826, 22.211], [0.622, 8.392, 18.842], [5.815, 2.83, 22.398], [6.038, 1.312, 18.826], [6.837, 4.9, 20.456], [9.685, 1.708, 11.004], [7.312, 4.273, 19.335], [4.78, 0.623, 14.902], [2.276, 6.035, 14.908], [5.196, 9.506, 12.46], [9.955, 3.327, 19.918], [9.952, 6.456, 13.93], [8.204, 4.98, 18.543], [3.095, 2.779, 17.416], [6.968, 8.114, 20.559], [2.733, 1.508, 16.828], [5.674, 6.866, 18.1], [1.06, 2.287, 14.927], [9.14, 7.954, 18.852], [7.68, 8.32, 12.204], [5.123, 2.556, 13.013], [4.681, 5.198, 14.337]]}, "run_times": ["melt and quench of 2 cells with the learned potential PET-MAD, 64 runs (161 atoms): 2,412 to 5,776 s each on 4 vCPUs (AMD EPYC, Intel Xeon).", "r²SCAN relaxation, 127 runs (161 atoms): 145 to 1,361 s each on 16 vCPUs (AMD EPYC, Intel Xeon).", "HSE06 single point, 4 runs (161 atoms): 415 to 1,049 s each on 16 vCPUs (AMD EPYC, Intel Xeon)."]}